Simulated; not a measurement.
{"formula": "MoN", "space_group": "P6_3mc", "property": "surface energy and work function", "of": {"face": "(0 0 0 1)", "terminations": ["N, with 4 Mo at 1.54 Å beneath it as cut", "3 N, with 4 Mo at 1.45 Å beneath it as cut"]}, "method": {"name": "r²SCAN on a slab", "program": "dft", "known_error": "In our r²SCAN tests, work functions were 0.2 eV too low on average and up to 0.7 (37 faces of 16 crystals), and five elements' mean surface energies within 21% of measurement; compounds' are untested."}, "notes": ["The surface stress is rough: in our test on one face of a metal, it went from 0.8 to 1.9 N/m with the mesh and the thickness.", "The cut isn't flat, but goes round some atoms.", "The cut breaks 42.1 Mo–N (2.13 to 2.21 Å) and 14.0 Mo–Mo (2.82 to 2.83 Å) bonds per nm², for the two new faces together.", "The slab's two sides differ, so its energy and stress are their means, and any pair of numbers is in the order of the terminations.", "The slab is bare and stoichiometric. A learned potential (PET-OMat) chose its cut and starting positions, from which r²SCAN relaxed it, with its middle held. A reconstruction may have been missed, and no other thickness was tried."], "structure": {"cell": {"a": 5.737, "c": 5.638}, "sites": [["Mo", "2a", 0, 0, 0], ["Mo", "6c", 0.4858, 0.5142, 0.0066], ["N", "2b", "1/3", "2/3", 0.7313], ["N", "6c", 0.1665, 0.8335, 0.263]], "relaxed_in": "r²SCAN", "starting_structure": "a measured one from the Crystallography Open Database", "slab": {"atoms": 32, "thickness_A": 11.3, "surface_cell": {"a": 5.74, "b": 5.74, "gamma": 120.0}}}, "values": {"mean_surface_energy_J_per_m2": 3.13, "work_function_eV": [5.06, 6.23], "mean_tensile_surface_stress_averaged_over_directions_N_per_m": -0.7, "outer_atoms_move_out_from_slab_middle_A": [{"N": -0.36}, {"N": -0.28}]}, "measured": ["Measured on MoN (phase not stated): work function 5.33 eV (capacitor top electrode material)."], "ground_state": {"method": "r²SCAN", "program": "dft", "energy_above_hull_meV_per_atom": 33, "magnetic_order": "none"}, "notes_on_the_results": {"notes": ["Another cut of this face gives 2.85 J/m², as the mean of its two sides."]}, "run_times": {"this_property": ["The learned potential PET-OMat, first guess at the structure, which DFT may not use (16 atoms): 7 s on 4 vCPUs (Intel Xeon).", "The learned potential PET-OMat, screening and relaxations of candidate slabs, 3 runs (at most 112 atoms): from 81 s (1 face) to 5.2 min (12 faces) on 16 vCPUs, summing to 8.8 min.", "r²SCAN relaxation in a fixed cell, 4 runs (cell with vacuum): from 35 s (32 atoms, 49 k-points, 8 steps) to 3.7 min (64 atoms, 28 k-points, 12 steps) on 16 vCPUs (AMD EPYC), summing to 7.2 min.", "r²SCAN single point, 8 runs: from 12 s (16 atoms, 1,200 k-points) to 2.1 min (64 atoms, 60 k-points, cell with vacuum) on 16 vCPUs (AMD EPYC), summing to 8.8 min.", "Together these used 6.6 vCPU-hours.", "These runs were for 4 cuts of its faces together."]}}